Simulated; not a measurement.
{"formula": "C13H14O5", "space_group": "P2_1", "property": "relaxed structure and formation energy", "method": {"name": "r²SCAN+rVV10", "program": "dft", "known_error": "On molecular and organic crystals with hydrogen in our tests, none with a Hubbard U, it put 14 formation energies 0.1 eV per atom below their measured enthalpies, and made volumes 5% too small, on average. Its competing phases and elements may have used any of our builds. Put on one zero, their energies agreed within 0.13 meV per atom in nine of ten, but about one magnetic run in fifty ended in another state."}, "notes": ["The hull is built from a list of measured and predicted phases of these elements, in the same method. Most of those were relaxed by a learned potential and then loosely by DFT, which in a few left the potential's cell as it was.", "The formation energy leaves out zero-point energy, which matters with so much hydrogen.", "The cohesive energy is relative to free atoms, and not to free molecules.", "An organic compound can lie far above the hull and still keep, since its bonds change only over high barriers.", "The groups are judged by their atoms' distances, and leave out bonds to metals.", "A label such as C1 counts that element's sites, in the structure's order.", "The formation energy is relative to graphite, H₂ molecules and O₂ molecules.", "Our list of phases has no other structure of this formula, so none was compared.", "In a crystal of molecules, the gap in r²SCAN+rVV10 was typically 35 to 45% narrower than by G₀W₀ in our tests."], "structure": {"cell": {"a": 8.873, "b": 5.799, "c": 12.3, "beta": 107.29}, "sites": [["C", "2a", 0.055, 0, 0.3865], ["C", "2a", 0.1189, 0.795, 0.3605], ["C", "2a", 0.1105, 0.5665, 0.6779], ["C", "2a", 0.1469, 0.1422, 0.4721], ["C", "2a", 0.1654, 0.2047, 0.0138], ["C", "2a", 0.2388, 0.8469, 0.9538], ["C", "2a", 0.2384, 0.1041, 0.1314], ["C", "2a", 0.2588, 0.74, 0.8479], ["C", "2a", 0.2725, 0.733, 0.4201], ["C", "2a", 0.2735, 0.2839, 0.2235], ["C", "2a", 0.3001, 0.0795, 0.5327], ["C", "2a", 0.3628, 0.8742, 0.5066], ["C", "2a", 0.388, 0.8446, 0.0531], ["H", "2a", 0.0466, 0.6831, 0.2945], ["H", "2a", 0.0967, 0.3022, 0.491], ["H", "2a", 0.1503, 0.747, 0.9794], ["H", "2a", 0.1542, 0.9769, 0.145], ["H", "2a", 0.1665, 0.6626, 0.6232], ["H", "2a", 0.1812, 0.4113, 0.7095], ["H", "2a", 0.1639, 0.3697, 0.2223], ["H", "2a", 0.3212, 0.5725, 0.4007], ["H", "2a", 0.32, 0.575, 0.8709], ["H", "2a", 0.3301, 0.8521, 0.8104], ["H", "2a", 0.3214, 0.199, 0.3056], ["H", "2a", 0.3702, 0.19, 0.6002], ["H", "2a", 0.3578, 0.4102, 0.2106], ["H", "2a", 0.4812, 0.8215, 0.5539], ["O", "2a", 0.0974, 0.3881, 0.9973], ["O", "2a", 0.1057, 0.7057, 0.7722], ["O", "2a", 0.1778, 0.078, 0.9269], ["O", "2a", 0.3858, 0.9864, 0.1385], ["O", "2a", 0.5001, 0.7212, 0.0608]], "relaxed_in": "r²SCAN+rVV10", "before_relaxation": {"source": "a measured one from the Crystallography Open Database", "space_group": "P2_1", "cell": {"a": 8.944, "b": 5.94, "c": 12.559, "beta": 107.91}, "sites": [["C", "2a", 0.0492, 0, 0.38], ["C", "2a", 0.1137, 0.8009, 0.3584], ["C", "2a", 0.1158, 0.5615, 0.6882], ["C", "2a", 0.1375, 0.1375, 0.4652], ["C", "2a", 0.1667, 0.2032, 0.013], ["C", "2a", 0.2362, 0.8491, 0.9547], ["C", "2a", 0.239, 0.1063, 0.1292], ["C", "2a", 0.2588, 0.7467, 0.8517], ["C", "2a", 0.2647, 0.7404, 0.4203], ["C", "2a", 0.2768, 0.2844, 0.2185], ["C", "2a", 0.2882, 0.0762, 0.5275], ["C", "2a", 0.3519, 0.8777, 0.5051], ["C", "2a", 0.3858, 0.8493, 0.0532], ["H", "2a", 0.054, 0.7046, 0.3005], ["H", "2a", 0.0942, 0.275, 0.481], ["H", "2a", 0.1553, 0.7588, 0.9759], ["H", "2a", 0.1637, 0.9964, 0.1449], ["H", "2a", 0.1698, 0.6384, 0.6404], ["H", "2a", 0.1758, 0.4241, 0.7196], ["H", "2a", 0.1801, 0.3625, 0.218], ["H", "2a", 0.3085, 0.6036, 0.4042], ["H", "2a", 0.3182, 0.6038, 0.8704], ["H", "2a", 0.3182, 0.8507, 0.8181], ["H", "2a", 0.3242, 0.2141, 0.2917], ["H", "2a", 0.3478, 0.1714, 0.586], ["H", "2a", 0.3508, 0.3929, 0.2039], ["H", "2a", 0.4554, 0.8356, 0.5478], ["O", "2a", 0.1009, 0.381, 0.9947], ["O", "2a", 0.1072, 0.7062, 0.7758], ["O", "2a", 0.1763, 0.075, 0.9279], ["O", "2a", 0.3852, 0.9898, 0.1365], ["O", "2a", 0.4965, 0.7291, 0.0616]]}}, "values": {"formation_energy_eV_per_atom": -0.317, "energy_above_hull_meV_per_atom": 224, "cohesive_energy_eV_per_atom": 4.92, "band_gap_eV": 4.5, "gap_is_direct": false, "least_direct_gap_eV": 4.52, "density_g_per_cm3": 1.38, "volume_Å3_per_atom": 9.44, "magnetic_order": "none", "covalent_groups_of_non_metals_per_formula_unit": {"C13H14O5": 1}, "dimensions_of_bonding": 0, "is_polar": true, "nearest_neighbours_Å": {"C–H": 1.08, "C–O": 1.21, "C–C": 1.39}, "neighbours": {"C1": "3 C (2 at 1.39 and 1 at 1.50 Å)", "C2, C4, C9, C11 and C12": "1 H at 1.08 to 1.09 Å and 2 C at 1.39 Å (C–C–C 120 to 121°)", "C3 and C8": "2 H at 1.10 Å (108 to 109° apart), 1 O at 1.41 to 1.42 Å and 1 C at 1.50 Å (O–C–C 107 to 108°)", "C5 and C13": "2 O at 1.21 to 1.34 Å (120 to 121° apart) and 1 C at 1.51 Å", "C6 and C7": "1 H at 1.09 to 1.10 Å, 1 O at 1.45 Å and 2 C at 1.50 to 1.51 Å", "C10": "3 H at 1.09 Å and 1 C at 1.50 Å", "H1, H2, H3, H4, H5, H6, H7, H8, H9, H10, H11, H12, H13 and H14": "1 C at 1.08 to 1.10 Å", "O1 and O5": "1 C at 1.21 Å", "O2, O3 and O4": "2 C at 1.33 to 1.45 Å (111 to 118° apart)"}, "lowest_mixture_of_other_formulas": [{"formula": "H2O", "space_group": "R-3", "share_of_atoms": 0.469, "formation_energy_eV_per_atom": -1.067, "structure_is_from": "the Materials Project"}, {"formula": "C", "share_of_atoms": 0.375}, {"formula": "CH4", "space_group": "I-43m", "share_of_atoms": 0.156, "formation_energy_eV_per_atom": -0.258, "structure_is_from": "the Materials Project"}], "energy_above_that_mixture_meV_per_atom": 224}, "measured": ["Measured at 150 K: a = 8.944 Å, b = 5.940 Å, c = 12.559 Å and β = 107.91° (Kooijman et al., Acta Crystallographica E, 2005; COD 2205411). The relaxed volume is 4.8% smaller. In the measured cell, the relaxed fractional coordinates put every atom but H within 0.13 Å of its measured place, and every H within 0.26 Å. A measured place of H is often rough, above all where it was found with X-rays, which hardly see H and put it too near the atom that it is bonded to."], "notes_on_the_results": {"notes": ["DFT reaches this structure both by itself and after a learned potential has taken the relaxation's first steps. No distortion of lower symmetry was looked for, except any that an order of spins or orbitals brings, so the crystal may be unstable against one.", "The strongest bonds, judged by their lengths, form separate C₁₃H₁₄O₅ groups, and the shortest contact between those is H–O at 2.16 Å. Between atoms other than H it is C–O at 2.92 Å.", "No moments survive from a start with parallel spins.", "The band gap is indirect, from a point near k = (0.43, 0.35, −0.45) to the zone-boundary point k = (0, 0, 0.5). The least direct gap lies at Γ. Here k is in the reciprocal axes of the conventional cell."]}, "run_times": {"relaxation_and_ground_state": ["The learned potential PET-MAD, first guess at the structure, which DFT may not use (64 atoms): 49 s on 4 vCPUs (Intel Xeon).", "r²SCAN+rVV10 single point, 2 runs (64 atoms, 18 k-points, spin-polarised): 24 to 26 s each on 16 vCPUs (Intel Xeon).", "r²SCAN+rVV10 relaxation, 3 runs (64 atoms): from 44 s (72 k-points, 2 steps) to 88 s (18 k-points, 15 steps) on 16 vCPUs (Intel Xeon), summing to 3.1 min.", "r²SCAN+rVV10 single point with band energies, 2 runs (64 atoms, 18 k-points): 31 s (bands at 36 k-points) and 51 s (bands at 56 k-points) on 16 vCPUs (Intel Xeon).", "Together these used 88 vCPU-minutes."]}}